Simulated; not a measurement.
{"formula": "Bi2I4O13", "space_group": "P2_12_12_1", "property": "the gap, split-off energies, and Rashba and valley splittings of an insulator", "method": {"name": "a study of the band edges with spin–orbit coupling, starting from the crystal as relaxed in r²SCAN", "program": "dft", "settings": {"functional": "r2SCAN"}, "run_in": "r²SCAN with spin–orbit coupling", "as_run": ["The DFT code calculated the crystal again in r²SCAN with spin–orbit coupling, self-consistently and with no atom moved."], "in_general": "The DFT code finds the band edges self-consistently with spin–orbit coupling, on the ground state's structure. A Rashba or other linear coefficient is half the slope at which the spins' branches part, from where time reversal joins them. In r²SCAN, split-off energies lie typically 5% under the measurements in Carrier and Wei (arXiv:cond-mat/0403409). One giant Rashba splitting matches Sakano's photoemission (arXiv:1205.3005). The gaps are too narrow. The DFT code gives the levels and spins. Our own scripts take their differences and slopes, and take the crystal field out of a split-off energy by Hopfield's model."}, "notes": ["The DFT code calculated the crystal again in r²SCAN with spin–orbit coupling, self-consistently and with no atom moved."], "structure": {"cell": {"a": 5.763, "b": 12.386, "c": 16.952}, "sites": [["Bi", "4a", 0.2115, 0.1535, 0.174], ["Bi", "4a", 0.2317, 0.5127, 0.2031], ["I", "4a", 0.0607, 0.1409, 0.9694], ["I", "4a", 0.1172, 0.5485, 0.9272], ["I", "4a", 0.1839, 0.8286, 0.2368], ["I", "4a", 0.2377, 0.8334, 0.9099], ["O", "4a", 0.0257, 0.0695, 0.3968], ["O", "4a", 0.0384, 0.5076, 0.5588], ["O", "4a", 0.0408, 0.6324, 0.4263], ["O", "4a", 0.0619, 0.1673, 0.5574], ["O", "4a", 0.0787, 0.5358, 0.8203], ["O", "4a", 0.094, 0.9446, 0.5509], ["O", "4a", 0.087, 0.3307, 0.2028], ["O", "4a", 0.0902, 0.8465, 0.8145], ["O", "4a", 0.1012, 0.2897, 0.39], ["O", "4a", 0.0908, 0.9829, 0.2239], ["O", "4a", 0.1068, 0.1528, 0.8147], ["O", "4a", 0.1322, 0.6671, 0.2633], ["O", "4a", 0.1923, 0.717, 0.5606]], "relaxed_in": "r²SCAN", "starting_structure": "a measured one from the Crystallography Open Database"}, "values": {"band_gap_with_spin–orbit_coupling_in_r²SCAN_in_eV": 3.24, "split-off_energy_of_the_valence_edge_in_r²SCAN_in_eV": null, "spin_splitting_at_the_valence_edge_in_r²SCAN_in_meV": 0, "linear_coefficient_of_the_valence_edge's_spin_splitting_in_r²SCAN_in_eV_Å": null, "share_of_Rashba's_pattern_in_the_valence_edge's_spins_in_r²SCAN_in_%": null, "share_of_the_valence_edge's_spins_on_one_axis_in_r²SCAN_in_%": null, "overall_share_of_the_valence_edge's_spins_on_one_axis_in_r²SCAN_in_%": null, "split-off_energy_of_the_conduction_edge_in_r²SCAN_in_eV": null, "spin_splitting_at_the_conduction_edge_in_r²SCAN_in_meV": 42, "linear_coefficient_of_the_conduction_edge's_spin_splitting_in_r²SCAN_in_eV_Å": 0.37, "share_of_Rashba's_pattern_in_the_conduction_edge's_spins_in_r²SCAN_in_%": 0, "share_of_the_conduction_edge's_spins_on_one_axis_in_r²SCAN_in_%": 100, "overall_share_of_the_conduction_edge's_spins_on_one_axis_in_r²SCAN_in_%": 100, "valley_splitting_of_the_valence_edge_in_r²SCAN_in_meV": 0}, "notes_on_the_results": {"notes": ["Band gap with the coupling: 3.24 eV, indirect, from a point near k = (0, 0.04, 0) to a point near k = (0, 0, 0.33), against 3.62 eV without it. At the conduction edge's k-point the direct gap is only 5.3 meV wider. Here k is in the reciprocal axes of the conventional cell.", "Without the coupling, neither edge is a threefold level that lies clear of the other bands, so no split-off energy is given.", "Spins at the valence edge: the band's two branches lie within 1 meV of each other. The edge lies 0.021 Å⁻¹ from Γ, where time reversal makes them meet, and 1.4 meV higher than the band there. That is more than the splitting, so the edge has been moved by something else, and no linear coefficient describes it.", "Spins at the conduction edge: the band's two branches lie 42 meV apart. The edge lies 0.062 Å⁻¹ from the zone-boundary point k = (0, 0, 0.5), where time reversal makes them meet, and 15 meV lower than the band there. Near that point they part by 2αk, with a linear coefficient α of 0.37 eV Å along [0 0 1] and next to nothing across it. The spins keep mostly to one axis, along [0 0 1]. Their component along it makes up 100% of their squared length, with each direction of k weighted by its splitting squared. Rashba's pattern makes up 0% of the spins' squared length, with the same weights."]}, "run_times": {"this_calculation": ["r²SCAN+SOC single point with band energies (76 atoms, 8 k-points, with a search for the band edges over many further k-points): 30 min on 16 vCPUs (Intel Xeon)."]}}